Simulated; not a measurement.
{"formula": "Fe8RhS8", "space_group": "Fmmm", "property": "band gap", "method": {"name": "HSE06, without phonons or spin–orbit coupling", "program": "dft", "known_error": "In our tests on 44 magnetic insulators of 3d metals, HSE06 missed the measured gap, mostly an edge of absorption, by 0.7 eV on average, and was usually too wide."}, "notes": ["Whether the gap is direct is judged in the zone of the magnetic cell, which is twice as large as the crystal's primitive cell and folds its bands.", "HSE06 can open a false gap in a magnetic chalcogenide, pnictide or intermetallic compound of V, Cr, Fe, Co or Ni that is really a metal, or make a real gap far too wide: in one of our tests three times the measured one.", "The remaining notes are on the crystal's structure and ground state.", "r²SCAN can give a metal moments that are too large, or that the real one lacks, and can choose the wrong order."], "caution": "Some of these results are doubtful; see the notes after them.", "structure": {"cell": {"a": 10.208, "b": 10.332, "c": 10.651}, "sites": [["Fe", "32p", 0.1231, 0.1208, 0.3722], ["Rh", "4a", 0, 0, 0], ["S", "8f", 0.25, 0.25, 0.25], ["S", "8g", 0.2408, 0, 0], ["S", "8h", 0, 0.245, 0], ["S", "8i", 0, 0, 0.2271]], "relaxed_in": "r²SCAN", "starting_structure": "a guess, made by putting other elements into another crystal's structure, and relaxing or resizing it with learned potentials"}, "values": {"band_gap_eV": 0.32, "gap_type": "indirect", "least_direct_gap_eV": 0.66}, "ground_state": {"method": "r²SCAN", "program": "dft", "energy_above_hull_meV_per_atom": 24, "band_gap_eV": 0.0, "magnetic_order": "antiferromagnetic"}, "notes_on_the_results": {"notes": ["HSE06's state is the lower of two that were found with the d or f orbitals filled differently, by 16 meV per atom.", "The moments change markedly in HSE06: one on Rh is 1.08 μB, against 0.00 μB in r²SCAN.", "The remaining notes are on the crystal's structure and ground state.", "The crystal's relaxation began in space group Fm-3m with 17 atoms in the primitive cell, and didn't keep that symmetry."]}, "run_times": {"this_property": ["HSE06 single point with band energies, 6 runs (34 atoms, 32 k-points, spin-polarised): from 7.3 min (bands at 15 k-points) to 12 min (bands at 5 k-points) on 32 vCPUs (Intel Xeon), summing to 57 min.", "PBEsol+U single point, 5 runs (34 atoms, 4 k-points, spin-polarised): 34 to 47 s each on 4 vCPUs (AMD EPYC), summing to 3.3 min.", "PBEsol+U search for the lowest filling of the orbitals (34 atoms, 4 k-points, spin-polarised, light settings): 19 min on 4 vCPUs (AMD EPYC).", "PBEsol+U single point (34 atoms, 4 k-points, spin-polarised): 15 s on 4 vCPUs (AMD EPYC).", "Together these used 32 vCPU-hours."]}}